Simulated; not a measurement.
{"formula": "Cd(H2PO4)2·2H2O", "space_group": "P2_1/c", "property": "lattice thermal conductivity", "of": {"temperature_K": 300}, "method": {"name": "the phonons' Boltzmann equation with three-phonon, four-phonon and isotope scattering, and wave-like tunnelling between branches, on forces from r²SCAN+rVV10", "program": "The DFT code, phono3py 4.13 and FourPhonon 1.3, with our own scripts for the force constants", "known_error": "In our tests near 300 K, some in PBEsol, crystals that were too anharmonic for this method or had imaginary modes came out at 0.3 to 4 times the measured value."}, "notes": ["The crystal is taken as perfectly ordered, and any mixing of its elements on one kind of site, as in a solid solution, would usually lower the conductivity, and greatly if their masses differ widely.", "An element's sites are numbered in the order in which the structure lists them.", "Wavevectors q are in the reciprocal axes of the conventional cell.", "The remaining notes are on the crystal's structure and ground state.", "The gap in r²SCAN+rVV10 is typically 20 to 30% too narrow, by our tests."], "caution": "Some of these results are doubtful; see the notes after them.", "structure": {"cell": {"a": 5.278, "b": 10.446, "c": 8.82, "beta": 125.3}, "sites": [["Cd", "2a", 0, 0, 0], ["H", "4e", 0.1315, 0.2272, 0.5193], ["H", "4e", 0.3702, 0.5792, 0.31], ["H", "4e", 0.3799, 0.0449, 0.7125], ["H", "4e", 0.4272, 0.6058, 0.0808], ["P", "4e", 0.0847, 0.7175, 0.8304], ["O", "4e", 0.043, 0.1765, 0.866], ["O", "4e", 0.1491, 0.6403, 0.3646], ["O", "4e", 0.1587, 0.1784, 0.6278], ["O", "4e", 0.3852, 0.6363, 0.9609], ["O", "4e", 0.5141, 0.0378, 0.2351]], "relaxed_in": "r²SCAN+rVV10", "starting_structure": "a calculated one from the Materials Project"}, "values": {"conductivity_W_per_m_K": null}, "ground_state": {"method": "r²SCAN+rVV10", "program": "dft", "energy_above_hull_meV_per_atom": 0, "magnetic_order": "none"}, "notes_on_the_results": {"notes": ["The conductivity isn't settled, since the calculation gives its phonons a mean width of 10.2% of their frequencies, which is too wide for the method, whose limit is 8%. That width may be the method's error, since the crystal has stiff bonds, with phonons up to 3390 cm⁻¹, and where such bonds swing, as in a molecular ion, this method can overstate four-phonon scattering. Without four-phonon scattering, whose calculated rates are unsure once they are so high, the mean width would be 2.8%. The fitted force constants give no imaginary phonon.", "Much of the heat would pass by tunnelling between modes, which this method overestimates in a crystal of weakly bound layers, chains or molecules. The solution itself came to 1.35 W/(m K), as a mean over directions. That and the figures below may be far off, and count as no values. In our tests, crystals that were too anharmonic mostly came out at 0.4 to 0.9 times their measured conductivities, but CuI at 4 times. The force constants were fitted to the forces in 70 randomly displaced supercells, with Born charges found by perturbation theory with r²SCAN.", "By direction, the solution came to 1.14 W/(m K) along a, 1.41 along b and 1.83 along c, and its principal values are 0.80, 1.41 and 1.83. The lowest lies along the normal to b and c. The lowest isn't settled, since much of it is tunnelling between modes, which this method overestimates across weakly bound layers or chains.", "The heat capacity is 2.16 MJ/(m³ K). In displacements as large as classical thermal motion's, the cubic forces are 16% of the harmonic ones. The strongest bonds set that figure, which says little of a loosely held atom. Over all the modes, most of which carry little heat, the phonons' widths are on average 10.2% of their frequencies, and would be 2.8% without four-phonon scattering. Four-phonon collisions make 33% of the scattering of those that carry the heat.", "Half of the heat is carried by phonons below 47 cm⁻¹, and nine tenths below 284, in a spectrum that reaches 3390 and whose widest gap runs from 1671 to 2692. Half is carried by free paths of over 9.7 nm, in modes that hold 0.67% of the heat capacity. Half is carried by phonons that are faster than 2.2 km/s, and half by those that live longer than 3.9 ps. These medians follow whichever modes still carry the heat, so more scattering can raise them.", "By frequency, in steps of 50 cm⁻¹ from zero, the shares of the heat are 58, 14, 5, 4, 6, 4, 3, 1 and 1%, with 4% above 450. By branch, counted from the lowest at each wavevector, the first 6 carry 25, 25, 11, 4, 1 and 1%, and the other 120 together 32%.", "These are the 8 modes with the largest shares of the heat on this mesh of 105 wavevectors, each with its number of equivalent wavevectors, its frequency, speed and lifetime, and their joint share: branch 2 at q = (1/7, 1/3, −1/5), ×4, 40 cm⁻¹, 2.7 km/s, 7.4 ps, 5.2%; branch 2 at q = (0, 1/3, 0), ×2, 36 cm⁻¹, 3.3 km/s, 6.7 ps, 4.6%; branch 3 at q = (0, 0, 1/5), ×2, 48 cm⁻¹, 4.6 km/s, 4.5 ps, 4.3%; branch 1 at q = (0, 1/3, 0), ×2, 28 cm⁻¹, 2.4 km/s, 11 ps, 4.0%; branch 3 at q = (1/7, 0, −1/5), ×2, 49 cm⁻¹, 4.5 km/s, 4.0 ps, 3.8%; branch 1 at q = (0, 0, 1/5), ×2, 21 cm⁻¹, 2.4 km/s, 13 ps, 3.4%; branch 2 at q = (1/7, 0, −1/5), ×2, 28 cm⁻¹, 3.0 km/s, 7.8 ps, 3.3%; branch 1 at q = (1/7, 0, −1/5), ×2, 23 cm⁻¹, 2.2 km/s, 13 ps, 3.0%. The modes nearest Γ also stand for the longer waves that the mesh misses, so their shares, and those of the lowest frequencies, depend on the mesh. The four-phonon rates are sampled at random, so the lifetime and share of a mode that is scattered mostly that way can be far off.", "It would be 46% higher without four-phonon scattering, the same with one isotope of each element, and the same by relaxation times, which treat every collision as resisting the flow. Tunnelling between modes gives 48% of it, or 0.64 W/(m K), which is left out of the shares of the heat above. Our own correction for the longest sound waves, which phono3py's mesh samples poorly, gives 11% of the conductivity. In grains of 100 nm, whose walls scatter every phonon, it is 1.26 W/(m K), or 93% as much. That includes 0.64 W/(m K) of tunnelling, which was calculated again with the walls' scattering added to the modes' widths. Of the heat in those grains, tunnelling aside, half is carried below 49 cm⁻¹ and nine tenths below 297, and the lowest three branches carry 57%. Tunnelling isn't calculated again for the mean values without four-phonon scattering and with one isotope of each element, but is held at 0.64 W/(m K).", "By the fitted force constants, the lowest optical mode at Γ is 59 cm⁻¹, with 72% of its kinetic energy on O (30% on O4 and 23% on O3) and 26% on P; and the lowest mode of the waves that double the cell, at q = (0, 1/2, 0), is 40 cm⁻¹, with 49% of its kinetic energy on O (13% on O4 and 11% on O1), 30% on Cd and 19% on P. Under 40 cm⁻¹ the fit can be off by tens of cm⁻¹, and can hide a weak instability. A mode can be low because its atoms are heavy, so these shares needn't show which atom is held most loosely.", "At 300 K its phonons are strongly damped. Heat then also shifts their frequencies, which is left out, and can change the value by a third or more. The widths and the four-phonon share may be too high, and the conductivity too low, since the crystal has stiff bonds, with phonons up to 3390 cm⁻¹, and where such bonds swing, as in a molecular ion, this method can overstate four-phonon scattering. Hydrogen's zero-point motion is large, and its effect on the force constants is left out. In our test, r²SCAN gave LiH 1.5 times its measured conductivity, and NaH 3 times a pressed pellet's.", "A separate calculation of its harmonic spectrum, by frozen waves, found no imaginary mode at its own wavevectors."]}, "run_times": {"this_property": ["Drawing of randomly displaced supercells: 5 s on 4 vCPUs (AMD EPYC).", "r²SCAN+rVV10 single point, 74 runs: from 7 s (168 atoms, 2 k-points) to 39 s (210 atoms, 6 k-points) on 16 vCPUs, summing to 18 min.", "r²SCAN DFPT permittivity and Born charges with their ground state (42 atoms, 36 k-points, further k-points of its own for the field's response): 30 s on 16 vCPUs (AMD EPYC).", "phono3py and FourPhonon, phonon Boltzmann transport with three-phonon scattering and randomly sampled four-phonon processes, after a fit of force constants to given forces (42 atoms, 105 three-phonon q-points): 15 min on 16 vCPUs (AMD EPYC).", "Together these used 8.9 vCPU-hours."]}}